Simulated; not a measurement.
{"formula": "CaCu2SnS4", "space_group": "I-42m", "property": "refractive index and optical absorption", "method": {"name": "r²SCAN by independent particles, moved to HSE06's gap, without excitons, local fields, phonons or spin–orbit coupling", "program": "dft", "known_error": "In our tests on 54 crystals with direct gaps over 1.2 eV, it missed the refractive index measured below the gap by 3% on average, while Abbe numbers were about a quarter too high, and absorption near the edge was often only half the measured."}, "notes": ["The onsets share the error of HSE06's gap. In our tests on 80 compounds of Cu or Ag, HSE06 missed the measured gap by 0.35 eV on average, and was usually too narrow.", "The remaining notes are on the crystal's structure and ground state.", "r²SCAN puts Cu's and Ag's filled d levels too high, so such a compound's gap is typically 0.6 to 1.1 eV too narrow, and can close."], "caution": "Some of these results are doubtful; see the notes after them.", "structure": {"cell": {"a": 5.885, "c": 10.251}, "sites": [["Ca", "2a", 0, 0, 0], ["Cu", "4d", 0, 0.5, 0.25], ["Sn", "2b", 0, 0, 0.5], ["S", "8i", 0.2279, 0.2279, 0.3539]], "relaxed_in": "r²SCAN", "starting_structure": "a calculated one from the Alexandria database"}, "values": {"refractive_index_at_long_wavelengths": 2.53, "electronic_permittivity": 6.4, "refractive_index_at_589_nm": 2.89, "refractive_index_at_589_nm_by_polarisation": {"across c": 2.89, "along c": 2.91}, "birefringence_at_long_wavelengths": 0.026, "birefringence_at_589_nm": 0.023, "abbe_number": null, "onset_of_direct_absorption_at_1_per_μm_eV": 1.91, "onset_above_band_gap_eV": 0.05, "onset_of_direct_absorption_at_10_per_μm_eV": 2.69, "direct_absorption_at_589_nm_per_μm": 3.5, "efficiency_of_an_ideal_solar_cell_0.5_μm_thick_by_direct_absorption_percent": 23.8}, "ground_state": {"method": "r²SCAN", "program": "dft", "energy_above_hull_meV_per_atom": 93, "magnetic_order": "none"}, "notes_on_the_results": {"notes": ["Every transition is moved up by 0.87 eV, which makes the least direct gap 1.86 eV, as in HSE06. That is also its band gap.", "The transition across r²SCAN's least direct gap, at Γ, is allowed: its Kane energy 2|p|²/m is 1.25 eV, as a mean over polarisations (0.00 across c and 3.7 along c).", "Some polarisation reaches 1 per μm at 1.86 eV, and at 2.04 eV all of them do, a spread of 0.18 eV. By axis, it is first reached at 2.04 eV across c and 1.86 eV along c.", "Up to 9 eV, the mean ε₂, smoothed by 0.1 eV, has 5 peaks, of which the lowest in energy and the most prominent are 5.4 at 3.0 eV, 7.7 at 5.6 eV, 5.5 at 6.3 eV and 7.5 at 7.7 eV.", "Light of 589 nm lies above the direct gap, so the index there is the real part of a complex one, which we haven't tested and which can change fast with the wavelength. The mean index rises by 0.1277 from 656 to 486 nm, for an Abbe number of 14.8, which doesn't count, since the crystal absorbs at or near those wavelengths.", "Sunlight (AM1.5G) offers 18.0 mA/cm² above the band gap of 1.86 eV, of which a film 500 nm thick on a mirror, with no reflection at its front, absorbs 16.6. With only the radiative loss of a perfect absorber with that gap, a film's efficiency would be 23.8%."]}, "run_times": {"this_property": ["HSE06 single point with band energies (8 atoms, 5×5×5 k-mesh, bands at 4 k-points): 26 s on 16 vCPUs (AMD EPYC).", "r²SCAN single point with independent-particle optics (8 atoms, 200 k-points, 100-point k-mesh for the optics, 82 bands, k·p interpolation between the k-points): 35 s on 4 vCPUs (AMD EPYC).", "r²SCAN single point with independent-particle optics (8 atoms, 200 k-points, 1 k-point for the optics, 18 empty bands): 16 s on 4 vCPUs (AMD EPYC).", "Together these used 10 vCPU-minutes."]}}